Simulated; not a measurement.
{"formula": "InGeTe3", "space_group": "P-31m", "property": "refractive index and optical absorption", "method": {"name": "r²SCAN+rVV10 by independent particles, moved to HSE06's gap, without excitons, local fields, phonons or spin–orbit coupling", "program": "dft", "known_error": "In our tests on 54 crystals with direct gaps over 1.2 eV, it missed the refractive index measured below the gap by 3% on average, while Abbe numbers were about a quarter too high, and absorption near the edge was often only half the measured."}, "notes": ["Local fields would lower the index and the absorption most for light polarised perpendicular to its layers. In our tests on four layered semiconductors, that index less the one within the layers was 0.2 to 0.6 too high, so a large birefringence may be half the real one, and a small one many times too small or of the wrong sign. If p, d or f levels of Te form a band edge, spin–orbit coupling mixes them, which can brighten a weak or forbidden transition, though not one that parity forbids, and can shrink the spread between polarisations.", "The onsets share the error of HSE06's gap. In our tests on 150 semiconductors to which it gave 1 to 4 eV, HSE06 missed the measured gap by 0.3 eV on average, and was up to about 1 eV too narrow in ionic ones.", "The remaining notes are on the crystal's structure and ground state.", "Without spin–orbit coupling, a narrow gap in r²SCAN+rVV10 of a compound of Sb, Te, Hg or Tl can be too wide as well as too narrow.", "With spin–orbit coupling a gap in r²SCAN+rVV10 is usually too narrow, so it needn't be nearer the real one than the gap without."], "caution": "Some of these results are doubtful; see the notes after them.", "structure": {"cell": {"a": 7.145, "c": 7.215}, "sites": [["In", "2c", "1/3", "2/3", 0], ["Ge", "2e", 0, 0, 0.1667], ["Te", "6k", 0.3468, 0, 0.2639]], "relaxed_in": "r²SCAN+rVV10", "starting_structure": "a calculated one, made by putting other elements into a structure from the Materials Project or the Crystallography Open Database and relaxing it with the learned potential PET-OMat"}, "values": {"refractive_index_at_long_wavelengths": 3.42, "electronic_permittivity": 11.7, "refractive_index_at_589_nm": 4.28, "refractive_index_at_589_nm_by_polarisation": {"across c": 4.65, "along c": 3.48}, "birefringence_at_long_wavelengths": 0.363, "birefringence_at_589_nm": 1.165, "abbe_number": null, "onset_of_direct_absorption_at_1_per_μm_eV": 1.56, "onset_above_band_gap_eV": 0.51, "onset_of_direct_absorption_at_10_per_μm_eV": 1.84, "direct_absorption_at_589_nm_per_μm": 22, "efficiency_of_an_ideal_solar_cell_0.5_μm_thick_by_direct_absorption_percent": 19.6}, "ground_state": {"method": "r²SCAN+rVV10", "program": "dft", "energy_above_hull_meV_per_atom": 0, "magnetic_order": "none"}, "notes_on_the_results": {"notes": ["Every transition is moved up by 0.33 eV, which makes the least direct gap 1.30 eV, as in HSE06. The band gap in HSE06 is 1.05 eV, and without phonons nothing is absorbed between the two.", "The transition across r²SCAN+rVV10's least direct gap, at Γ, is weak: its Kane energy 2|p|²/m is 0.05 eV, as a mean over polarisations (0.08 across c and 0.00 along c). That is summed over the 2 transitions within about 0.03 eV of the lowest. The first transition at that point whose mean Kane energy is 1 eV or more lies 0.37 eV higher.", "Some polarisation reaches 1 per μm at 1.53 eV, and at 1.64 eV all of them do, a spread of 0.11 eV. By axis, it is first reached at 1.53 eV across c and 1.64 eV along c.", "Up to 8 eV, the mean ε₂, smoothed, has peaks of 13 at 2.6 eV, 14 at 4.1 eV and 12 at 5.4 eV.", "Light of 589 nm lies above the direct gap, so the index there is the real part of a complex one, which we haven't tested and which can change fast with the wavelength. The mean index doesn't rise from 656 nm to 486, where it is 4.56 and 3.99, so it has no Abbe number.", "Sunlight (AM1.5G) offers 45.6 mA/cm² above the band gap of 1.05 eV, of which a film 500 nm thick on a mirror, with no reflection at its front, absorbs 28.5. With only the radiative loss of a perfect absorber with that gap, a film's efficiency would be 19.6%.", "Spin–orbit coupling, which is left out, narrows the least direct gap by 0.30 eV, and may move the onsets by as much. A solar cell's efficiency could be far from this one."]}, "run_times": {"this_property": ["HSE06 single point with band energies (10 atoms, 4×4×4 k-mesh, bands at 6 k-points): 89 s on 16 vCPUs (AMD EPYC).", "r²SCAN+rVV10 single point with independent-particle optics, 2 runs (10 atoms, 5×5×5 k-mesh): 25 s (1 k-point for the optics, 17 empty bands) and 8.0 min (56 empty bands) on 4 vCPUs (AMD EPYC).", "Together these used 57 vCPU-minutes."]}}